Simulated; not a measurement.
{"formula": "YScMg6", "space_group": "P-6m2", "property": "relaxed structure and formation energy", "method": {"name": "r²SCAN", "program": "dft", "known_error": "On alloys and other crystals with few anions or none in our tests, it missed measured formation enthalpies by 0.05 eV per atom and volumes by 1.5% on average. Its competing phases and elements may have used any of our builds. Put on one zero, their energies agreed within 0.13 meV per atom in nine of ten, but about one magnetic run in fifty ended in another state."}, "notes": ["A learned potential took the relaxation's first steps, and DFT finished it. No distortion of lower symmetry was looked for, except any that an order of spins or orbitals brings, so the crystal may be unstable against one.", "The hull is built from a list of measured and predicted phases of these elements, in the same method. Most of those were relaxed by a learned potential and then loosely by DFT, which in a few left the potential's cell as it was.", "In our tests the cohesive energies of 22 transition metals missed by 0.4 eV per atom on average, and a compound carries its elements' errors in proportion.", "The states at the Fermi level are averaged over about 0.1 eV.", "A label such as Mg1 counts that element's sites, in the structure's order.", "The formation energy is relative to hcp Y (ferromagnetic in r²SCAN, unlike the real metal; the moments lower that metal by about 40 meV per Y atom), hcp Sc (ferromagnetic in r²SCAN, unlike the real metal; the moments lower that metal by about 40 meV per Sc atom) and hcp Mg."], "caution": "Some of these results are doubtful; see the notes after them.", "structure": {"cell": {"a": 6.571, "c": 5.126}, "sites": [["Y", "1a", 0, 0, 0], ["Sc", "1d", "1/3", "2/3", 0.5], ["Mg", "3j", 0.5006, 0.4994, 0], ["Mg", "3k", 0.8286, 0.1714, 0.5]], "relaxed_in": "r²SCAN", "before_relaxation": {"source": "a calculated one from the Open Quantum Materials Database", "space_group": "P-6m2", "cell": {"a": 6.561, "c": 5.128}, "sites": [["Y", "1a", 0, 0, 0], ["Sc", "1d", "1/3", "2/3", 0.5], ["Mg", "3j", 0.5, 0.5, 0], ["Mg", "3k", 0.8298, 0.1702, 0.5]]}}, "values": {"formation_energy_eV_per_atom": -0.05, "energy_above_hull_meV_per_atom": 16, "cohesive_energy_eV_per_atom": 2.35, "band_gap_eV": 0.0, "states_at_fermi_level_per_eV_per_atom": 0.84, "unenhanced_sommerfeld_coefficient_mJ_per_K2_per_mol_of_atoms": 1.98, "density_g_per_cm3": 2.42, "volume_Å3_per_atom": 23.96, "magnetic_order": "none", "dimensions_of_bonding": 3, "is_polar": false, "nearest_neighbours_Å": {"Mg–Mg": 3.17, "Sc–Mg": 3.19, "Y–Mg": 3.22}, "neighbours": {"Y": "12 Mg (6 at 3.22 and 6 at 3.29 Å) [anticuboctahedron]", "Sc": "12 Mg (6 at 3.19 and 6 at 3.29 Å) [anticuboctahedron]", "Mg1": "8 Mg (4 at 3.17, 2 at 3.27 and 2 at 3.30 Å), 2 Sc at 3.19 Å and 2 Y at 3.29 Å [anticuboctahedron]", "Mg2": "8 Mg (4 at 3.17, 2 at 3.19 and 2 at 3.38 Å), 2 Y at 3.22 Å and 2 Sc at 3.29 Å [anticuboctahedron]"}, "lowest_mixture_of_other_formulas": [{"formula": "Y2Mg7", "space_group": "Cmcm", "share_of_atoms": 0.562, "formation_energy_eV_per_atom": -0.092, "structure_is_by_analogy": true}, {"formula": "ScMg3", "space_group": "P6_3/mmc", "share_of_atoms": 0.375, "formation_energy_eV_per_atom": -0.033, "structure_is_from": "the Materials Project"}, {"formula": "ScMg", "space_group": "Pm-3m", "share_of_atoms": 0.062, "formation_energy_eV_per_atom": -0.039, "structure_is_from": "the Materials Project"}], "energy_above_that_mixture_meV_per_atom": 16}, "notes_on_the_results": {"notes": ["Another structure of this formula, one from OQMD in space group P4/mmm, lies 11 meV per atom below the crystal. That structure has a formation energy of −0.061 eV per atom and 23.5 Å³ per atom, and is listed with 8 atoms in its primitive cell. On its own mesh of k-points, that structure's gap is zero in r²SCAN.", "No lower state came from starting with parallel or opposed spins."]}, "run_times": {"relaxation_and_ground_state": ["The learned potential PET-MAD, first guess at the structure, which DFT may not use (8 atoms): 9 s on 4 vCPUs (AMD EPYC).", "r²SCAN single point, 9 runs: from 5 s (8 atoms, 189 k-points, light settings) to 60 s (16 atoms, 108 k-points, spin-polarised, light settings) on 4 vCPUs (Intel Xeon), summing to 2.9 min.", "r²SCAN single point, 2 runs (16 atoms, spin-polarised, light settings): 8 s (126 k-points) and 25 s (144 k-points) on 16 vCPUs.", "r²SCAN relaxation (8 atoms, 252 k-points, 5 steps): 27 s on 4 vCPUs (Intel Xeon).", "r²SCAN single point with band energies (8 atoms, 288 k-points, bands at 116 k-points): 16 s on 4 vCPUs (Intel Xeon).", "Together these used 24 vCPU-minutes."]}}